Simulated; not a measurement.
{"formula": "Gd2YPt2CuIn3", "space_group": "Amm2", "property": "electric field gradients and quadrupole couplings", "method": {"name": "r²SCAN", "program": "dft", "known_error": "These runs use the DFT code's usual PAW data, as the ground state did."}, "notes": ["The gradients are for atoms at rest. Vzz is the tensor's principal value of largest size. A coupling is the size of eQVzz/h, for the isotope's tabulated quadrupole moment Q (Stone, IAEA, INDC(NDS)-0833, 2021). A site's number counts its element's sites in the structure's order.", "Spin–orbit coupling is left out, which can move the gradients at and beside Gd, Pt and In. In our tests it moved some heavy elements' by next to nothing, and Bi's in Bi₂Se₃ by over half.", "The gradient at Gd is less sure than the known error says: in our tests on three metals, Gd's was 0.4 to 1.6 times the measured one.", "We haven't compared a gradient at Pt with measurement, so the known error doesn't cover it.", "The gradients are those of the magnetic state, whose order, uneven filling of the orbitals or slight distortion can give a site a gradient or an asymmetry that the structure's symmetry forbids. Where it makes a site's atoms differ, the largest is given. An NQR line leaves out the hyperfine field of that order, which would split it.", "The remaining notes are on the crystal's structure and ground state.", "r²SCAN can choose the wrong magnetic order in a metal."], "caution": "Some of these results are doubtful; see the notes after them.", "structure": {"cell": {"a": 3.832, "b": 13.267, "c": 7.639}, "sites": [["Gd", "4d", 0, 0.2072, 0], ["Y", "2a", 0, 0, 0.3796], ["Pt", "4e", 0.5, 0.1664, 0.2928], ["Cu", "2a", 0, 0, 0.7926], ["In", "2b", 0.5, 0, 0.0425], ["In", "4e", 0.5, 0.1242, 0.6681]], "relaxed_in": "r²SCAN", "starting_structure": "a calculated one from the Open Quantum Materials Database"}, "values": {"sites": {"Gd": {"Vzz_1e21_V_per_m2": 10.1, "asymmetry": 0.28, "isotope": "155Gd", "quadrupole_coupling_size_MHz": 311, "highest_NQR_line_MHz": 158}, "Y": {"Vzz_1e21_V_per_m2": 5.02, "asymmetry": 0.15}, "Pt": {"Vzz_1e21_V_per_m2": 38.2, "asymmetry": 0.09, "Vzz_axis": "along a"}, "Cu": {"Vzz_1e21_V_per_m2": 2.68, "asymmetry": 0.09, "isotope": "63Cu", "quadrupole_coupling_size_MHz": 14.3, "highest_NQR_line_MHz": 7.14}, "In1": {"Vzz_1e21_V_per_m2": -6.51, "asymmetry": 0.24, "isotope": "115In", "quadrupole_coupling_size_MHz": 121, "highest_NQR_line_MHz": 20.2}, "In2": {"Vzz_1e21_V_per_m2": -6.56, "asymmetry": 0.23, "isotope": "115In", "quadrupole_coupling_size_MHz": 122, "highest_NQR_line_MHz": 20.3}}}, "ground_state": {"method": "r²SCAN", "program": "dft", "energy_above_hull_meV_per_atom": 0, "magnetic_order": "antiferromagnetic"}, "notes_on_the_results": {"notes": ["By Löwdin's projections in the DFT code, Pt's d orbitals hold 9.02 electrons, and dxy + dx²−y² − (dxz + dyz)/2 − dz² is 0.00, with z along the axis of Vzz. These counts move charge from anions to cations, so they compare only between sites with like neighbours, and to about 0.03 electron. A positive imbalance makes Vzz more positive, but uneven p orbitals, which aren't counted, often outweigh it.", "The gradient at Pt is what is left of large parts that cancel.", "At Gd, Y, Cu, In1 and In2, a coarser mesh of k-points may change the gradient by up to a quarter, or by 0.04 × 10²¹ V/m² where it is small."]}, "run_times": {"this_property": ["r²SCAN single point with electric field gradients (18 atoms, 576 k-points, spin-polarised): 5.5 min on 16 vCPUs (Intel Xeon).", "r²SCAN single point with electric field gradients on a coarser k-mesh as a check, 3 runs (18 atoms, 245 k-points, spin-polarised): 2.7 to 3.4 min each on 16 vCPUs (Intel Xeon), summing to 9.4 min.", "r²SCAN search for the lowest filling of the orbitals with electric field gradients on a coarser k-mesh as a check (18 atoms, 245 k-points, spin-polarised): 6.9 min on 16 vCPUs (Intel Xeon).", "r²SCAN single point (18 atoms, 336 k-points, spin-polarised): 3.2 min on 16 vCPUs (Intel Xeon).", "Together these used 6.6 vCPU-hours."]}}